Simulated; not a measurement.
{"formula": "NaSnBrCl2", "space_group": "P2_1/m", "property": "refractive index and optical absorption", "method": {"name": "r²SCAN+rVV10 by independent particles, moved to HSE06's gap, without excitons, local fields, phonons or spin–orbit coupling", "program": "dft", "known_error": "In our tests on 54 crystals with direct gaps over 1.2 eV, it missed the refractive index measured below the gap by 3% on average, while Abbe numbers were about a quarter too high, and absorption near the edge was often only half the measured."}, "notes": ["Local fields would lower the index and the absorption most for light polarised perpendicular to its layers. In our tests on four layered semiconductors, that index less the one within the layers was 0.2 to 0.6 too high, so a large birefringence may be half the real one, and a small one many times too small or of the wrong sign.", "The onsets share the error of HSE06's gap. In our tests on 31 oxides and halides of Zn, Cd, Ga, In, Ge, Sn or Sb, HSE06's gap was nearly always narrower than the measured one, by 0.55 eV on average.", "If this is a halide perovskite, its gap with the coupling is far too narrow: in our tests by 0.5 eV with germanium, and in static cubic cells by 1.1 to 2.1 with tin and 1.5 with lead.", "Coordinates of k are in the reciprocal axes of the conventional cell.", "The remaining notes are on the crystal's structure and ground state.", "The gap of a halide in r²SCAN+rVV10 is typically 25 to 35% too narrow, by our tests."], "caution": "Some of these results are doubtful; see the notes after them.", "structure": {"cell": {"a": 6.274, "b": 5.249, "c": 8.734, "beta": 74.94}, "sites": [["Na", "2e", 0.1703, 0.25, 0.0915], ["Sn", "2e", 0.2521, 0.25, 0.5832], ["Br", "2e", 0.5268, 0.25, 0.2303], ["Cl", "2e", -0.0483, 0.25, 0.8552], ["Cl", "2e", 0.9063, 0.25, 0.4452]], "relaxed_in": "r²SCAN+rVV10", "starting_structure": "a calculated one from the Alexandria database"}, "values": {"refractive_index_at_long_wavelengths": 2.05, "electronic_permittivity": 4.18, "refractive_index_at_589_nm": 2.14, "refractive_index_at_589_nm_by_polarisation": {"at 6° from a": 2.08, "along b": 2.16, "nearly perpendicular to the ab plane": 2.19}, "birefringence_at_long_wavelengths": 0.091, "birefringence_at_589_nm": 0.111, "abbe_number": 14, "onset_of_direct_absorption_at_1_per_μm_eV": 3.53, "onset_above_band_gap_eV": 0.21, "onset_of_direct_absorption_at_10_per_μm_eV": 3.86, "direct_absorption_at_589_nm_per_μm": 0, "efficiency_of_an_ideal_solar_cell_0.5_μm_thick_by_direct_absorption_percent": 1.1}, "ground_state": {"method": "r²SCAN+rVV10", "program": "dft", "energy_above_hull_meV_per_atom": 91, "magnetic_order": "none"}, "notes_on_the_results": {"notes": ["Every transition is moved up by 0.49 eV, which makes the least direct gap 3.48 eV, as in HSE06. The band gap in HSE06 is 3.32 eV, and without phonons nothing is absorbed between the two.", "The transition across r²SCAN+rVV10's least direct gap, at a point near k = (0.47, 0.33, −0.04), is weak: its Kane energy 2|p|²/m is 0.17 eV, as a mean over polarisations. The first transition at that point whose mean Kane energy is 1 eV or more lies 1.17 eV higher.", "Some polarisation reaches 1 per μm at 3.49 eV, and at 3.66 eV all of them do, a spread of 0.17 eV. The first polarisation lies at 11° from a and the last perpendicular to the ab plane, 79° apart.", "Up to 10 eV, the mean ε₂, smoothed by 0.1 eV, has a peak of 8.0 at 5.3 eV.", "Spin–orbit coupling, which is left out, narrows the least direct gap by 0.07 eV, and may move the onsets by as much.", "The remaining notes are on the crystal's structure and ground state.", "The crystal's relaxation moved far from the starting structure."]}, "run_times": {"this_property": ["HSE06 single point with band energies (10 atoms, 36 k-points, bands at 7 k-points): 21 s on 16 vCPUs (Intel Xeon).", "r²SCAN+rVV10 single point with independent-particle optics (10 atoms, 60 k-points, 30-point k-mesh for the optics, 94 bands, k·p interpolation between the k-points): 37 s on 4 vCPUs (Intel Xeon).", "r²SCAN+rVV10 single point with independent-particle optics (10 atoms, 60 k-points, 1 k-point for the optics, 22 empty bands): 22 s on 4 vCPUs (Intel Xeon).", "Together these used 9.5 vCPU-minutes."]}}